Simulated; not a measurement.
{"formula": "LiGeBO4", "space_group": "I-4", "property": "point defect", "of": {"defect": "Li vacancy"}, "method": {"name": "r²SCAN supercell at one k-point, searched from several starting structures in PBEsol, corrected for its size, and set against HSE06's band edges", "program": "VASP 6.6.1, with our DFT code for the band edges and the permittivity, and pydefect 0.10.1 for the correction", "known_error": "This sort of defect wasn't checked systematically, but donors' levels deeper than 0.1 eV were 0.4 eV from measured ones on average, and anion vacancies' 0.6 eV, and localised holes were up to 0.8 eV too deep; formation energies were 0.5 eV off for Schottky and Frenkel pairs, nearly all in halides, and a like calculation of neutral oxygen vacancies was 0.8 eV off."}, "notes": ["Charges from +3 to −1 were calculated, in a supercell of 91 atoms whose images lie 10.1 Å apart. There, at one mean-value k-point, away from Γ, VASP relaxed 17 defect structures with PBEsol, and then, with r²SCAN, the best at each charge that the defect held. A relaxation stops, often at its first step in the second functional, once it is predicted to gain under 4 meV more in the first or 8 meV in the second, and that gain is counted. One that runs out of steps may have up to 50 meV left. The size correction (after Kumagai and Oba) uses a static permittivity of 6.0 to 6.9 by axis.", "The remaining notes are on the crystal's structure and ground state.", "The gap in r²SCAN is typically 20 to 30% too narrow, by our tests."], "caution": "Some of these results are doubtful; see the notes after them.", "values": {"host_band_gap_eV": 6.79, "stable_charges": [0, -1], "further_charges_may_be_stable": true, "transition_levels": [{"charges": "0/-1", "above_valence_band_eV": 1.9, "below_conduction_band_eV": 4.89, "kind": "hole localised at the defect"}], "formation_energy_with_fermi_level_at_valence_band_top_eV": {"+1": 2.48, "0": 2.27, "-1": 4.17}, "formation_energy_with_fermi_level_in_mid_gap_eV": 0.78, "growth_for_these_energies": {"favours_the_defect": "most", "chemical_potentials_from_elements_at_0_K_eV": {"Li": -3.31}, "in_equilibrium_with": ["O₂ gas at 1000 K and 1 bar", "solid GeO₂ from the Materials Project", "solid Li₃B₇O₁₂ from the Materials Project"]}, "opposite_growth": {"chemical_potentials_from_elements_at_0_K_eV": {"Li": -2.21}, "in_equilibrium_with": ["elemental Ge", "solid LiBO₂ from the Materials Project", "solid Li₂GeO₃ from the Materials Project"], "adds_to_formation_energy_eV": 1.1}, "unpaired_electrons": {"0": 1, "-1": 0}, "capture_of_a_carrier": {"charge_before": 0, "captures": "electron", "zero_phonon_line_eV": 4.89, "relaxation_energy_eV": 1.48, "mean_phonon_energy_meV": 87, "huang_rhys_factor": 17.1, "classical_barrier_to_nonradiative_capture_eV": 1.96, "emission_peak_if_radiative_eV": 3.41, "emission_width_at_300_K_eV": 0.87}}, "structure": {"cell": {"a": 4.496, "c": 6.909}, "sites": [["Li", "2a", 0, 0, 0], ["Ge", "2b", 0, 0, 0.5], ["B", "2c", 0, 0.5, 0.25], ["O", "8g", 0.1706, 0.287, 0.3679]], "relaxed_in": "r²SCAN", "starting_structure": "a measured one from the Crystallography Open Database"}, "ground_state": {"method": "r²SCAN", "program": "our DFT code", "energy_above_hull_meV_per_atom": 0, "magnetic_order": "none"}, "notes_on_the_results": {"notes": ["Aligned by the mean electrostatic potential, HSE06's valence-band top lies 0.88 eV below r²SCAN's, and its conduction-band bottom 0.38 eV above r²SCAN's, whose gap is 5.52 eV with the supercell's settings. Unless it is said below, a deep level stays put while those edges move, so its depth changes by that edge's shift.", "At the level (0/−1) the hole is localised on a pair of O that were 2.47 Å apart. Its energy is taken from the orbital that it empties, in the distorted cell with that orbital filled, since r²SCAN would spread it out, and moves with the valence-band top from r²SCAN to HSE06. It isn't known whether the defect can turn positive, since no starting structure put a second hole into the first one's distortion.", "At a charge of −1, its 4 nearest O (at first 1.99 Å away) move about 0.1 Å outwards. At a charge of 0 the defect has the localised hole. It is shared by two O, which close from 2.47 to 2.20 Å and hold 59% and 32% of its orbital.", "At a charge of +1 it or the atoms near it can rearrange, but the best such structure that was found misses being stable by 0.20 eV where it comes nearest: one O atom nearby moves 1.1 Å, and then has 1 O at 1.49 Å, while one other O atom moves 0.6 Å.", "At a charge of 0 the defect can capture an electron from the conduction-band bottom, which frees 4.89 eV. The atoms then move, by 2.1 amu^½ Å in mass-weighted distance, and give 1.48 eV to phonons, so the emission peaks at 3.41 eV. Of that relaxation, 0.37 eV is the correction for the cell's size, mostly for the ions' polarisation beyond it. The motion and its forces are only those within the cell. By the forces that set off that motion, the phonons' mean energy is 87 meV, and so the Huang–Rhys factor is 17. That makes the band 0.84 eV wide at half its height in the cold, and 0.87 eV at 300 K. The two states' parabolas cross 2.0 eV up, which is the classical barrier to capture without light. Any error in HSE06's gap passes into these energies. Stiff modes rule the phonons' mean energy, so the Huang–Rhys factor is a lower bound. The electron is taken from its band's edge, though by this method it first traps itself in this crystal, by 0.52 eV, which would lower the zero-phonon line by as much. In our tests in GaN, this method's emission peaks were 0.15 to 0.9 eV too low.", "These further numbers aren't settled. A state at a charge of +2 isn't counted, since this method can't put a further, loosely held hole on the same footing as the trapped first one. If it is counted, then by r²SCAN's own states, at +3, +2, +1, 0 and −1, without the trapped one, (+2/+1) lies 0.26 eV above the valence-band top.", "With the Fermi level at the valence-band top, Ge on Li's site and a distant vacancy of Ge together cost 4.3 eV less, so there this vacancy may turn into such a pair. By this method a hole also traps itself in the perfect crystal, by 1.03 eV, so no more than the rest of its depth binds it to the defect.", "O₂ is taken as no richer than at 1000 K and 1 bar, and all else is at 0 K. With the Fermi level less than 2.62 eV below the conduction-band bottom its energy is below zero, so it would form until it had pushed the Fermi level back.", "Only the nearest neighbours are listed, so longer bonds may be left out. HSE06 often makes so wide a gap too narrow, by a few tenths of an eV or, in the widest, by over 2 eV, so levels may lie further from one edge or both than is given, and one just inside the true gap may be missed. The edges' error also passes into the formation energies of charged states, and of those with a shallow or localised carrier."]}, "run_times": {"this_property": ["Our DFT code, r²SCAN single point (7 atoms, 5×5×5 k-mesh): 3 s on 4 vCPUs (AMD EPYC 9R45).", "Our DFT code, HSE06 single point with band energies (7 atoms, 75 k-points, bands at 3 k-points): 15 s on 16 vCPUs (AMD EPYC).", "Our DFT code, r²SCAN single point with band energies (7 atoms, 245 k-points, bands at 4 k-points): 6 s on 4 vCPUs (AMD EPYC).", "Our DFT code, r²SCAN DFPT Γ-point phonons, permittivity and Born charges with their ground state (7 atoms, 5×5×5 k-mesh, further k-points of its own for the field's response): 13 s on 4 vCPUs (AMD EPYC 9R45).", "pydefect, finite-size charge corrections, 24 runs: 2 s each on 4 vCPUs (Intel Xeon), summing to 48 s.", "Its runs, timed or not, include those on the perfect crystal, and any on an element, but not those behind its hull of competing phases."]}}